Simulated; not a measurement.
{"formula": "CuSH", "space_group": "P2_1", "property": "relaxed structure and formation energy", "method": {"name": "r²SCAN+rVV10", "program": "dft", "known_error": "On layered crystals in our tests, it missed measured formation enthalpies by 0.08 eV per atom and volumes by 1.9% on average. Its competing phases and elements may have used any of our builds. Put on one zero, their energies agreed within 0.13 meV per atom in nine of ten, but about one magnetic run in fifty ended in another state."}, "notes": ["A learned potential took the relaxation's first steps, and DFT finished it. No distortion of lower symmetry was looked for, except any that an order of spins or orbitals brings, so the crystal may be unstable against one.", "The hull is built from a list of measured and predicted phases of these elements, in the same method. Most of those were relaxed by a learned potential and then loosely by DFT, which in a few left the potential's cell as it was.", "In our tests the cohesive energies of 22 transition metals missed by 0.4 eV per atom on average, and a compound carries its elements' errors in proportion.", "The formation energy leaves out zero-point energy, which matters with so much hydrogen.", "The formation energy is relative to fcc Cu, H₂ molecules and orthorhombic S₈.", "r²SCAN+rVV10 puts Cu's and Ag's filled d levels too high, so such a compound's gap is typically 0.6 to 1.1 eV too narrow, and can close."], "structure": {"cell": {"a": 4.009, "b": 4.12, "c": 5.14, "beta": 94.82}, "sites": [["Cu", "2a", 0.1889, 0, 0.0912], ["H", "2a", 0.2394, 0.843, 0.5504], ["S", "2a", 0.286, 0.6476, 0.7646]], "relaxed_in": "r²SCAN+rVV10", "before_relaxation": {"source": "a calculated one from the Alexandria database", "space_group": "P2_1", "cell": {"a": 4.039, "b": 4.415, "c": 5.187, "beta": 95.21}, "sites": [["Cu", "2a", 0.1901, 0, 0.0906], ["H", "2a", 0.2353, 0.8314, 0.559], ["S", "2a", 0.2837, 0.6541, 0.7757]]}}, "values": {"formation_energy_eV_per_atom": -0.173, "energy_above_hull_meV_per_atom": 34, "cohesive_energy_eV_per_atom": 3.35, "band_gap_eV": 1.83, "gap_is_direct": true, "least_direct_gap_eV": 1.83, "density_g_per_cm3": 3.79, "volume_Å3_per_atom": 14.1, "magnetic_order": "none", "dimensions_of_bonding": 2, "is_polar": true, "nearest_neighbours_Å": {"H–S": 1.36, "Cu–S": 2.19}, "neighbours": {"Cu": "3 S (1 at 2.19, 1 at 2.26 and 1 at 2.28 Å) and 2 Cu at 2.68 Å [CuS₃ trigonal plane]", "H": "1 S at 1.36 Å, facing 1 S at 2.84 Å (S–H···S 140°)", "S": "1 H at 1.36 Å and 3 Cu (1 at 2.19, 1 at 2.26 and 1 at 2.28 Å)"}, "lowest_mixture_of_other_formulas": [{"formula": "Cu3S2", "space_group": "P-42_1m", "share_of_atoms": 0.556, "formation_energy_eV_per_atom": -0.267, "structure_is_by_analogy": true}, {"formula": "H2S", "space_group": "Pbcm", "share_of_atoms": 0.333, "formation_energy_eV_per_atom": -0.175, "structure_is_from": "the Materials Project"}, {"formula": "H2", "space_group": "I4/mmm", "share_of_atoms": 0.111, "formation_energy_eV_per_atom": -0.004, "structure_is_from": "the Materials Project"}], "energy_above_that_mixture_meV_per_atom": 34}, "notes_on_the_results": {"notes": ["Through its 3 S, Cu shares corners with 6 Cu (Cu–S–Cu 74 to 129°).", "The strongest bonds, judged by their lengths, form layers, and the shortest contact between those is Cu–H at 2.44 Å. Between atoms other than H it is Cu–S at 3.74 Å.", "Another structure of this formula, one from our own calculations in space group P2_12_12_1, lies 29 meV per atom below the crystal. That structure has a formation energy of −0.202 eV per atom and 14.3 Å³ per atom, and is listed with 12 atoms in its primitive cell. On its own mesh of k-points, that structure's gap is 2.1 eV in r²SCAN+rVV10.", "No moments survive from a start with parallel spins.", "The band gap is direct, at Γ. The conduction bands are as low at a point near k = (0.5, 0.45, 0), to within 0.01 eV. Here k is in the reciprocal axes of the conventional cell."]}, "run_times": {"relaxation_and_ground_state": ["The learned potential PET-MAD, first guess at the structure, which DFT may not use (6 atoms): 13 s on 4 vCPUs (AMD EPYC).", "r²SCAN+rVV10 single point (6 atoms, 112 k-points, spin-polarised): 22 s on 4 vCPUs (Intel Xeon).", "r²SCAN+rVV10 relaxation, 2 runs (6 atoms): 17 s (120 k-points, 5 steps) and 22 s (112 k-points, 9 steps) on 4 vCPUs (Intel Xeon).", "r²SCAN+rVV10 relaxation (6 atoms, 432 k-points, 4 steps): 14 s on 16 vCPUs (Intel Xeon).", "r²SCAN+rVV10 single point with band energies, 3 runs (6 atoms, 120 k-points): from 9 s (bands at 10 k-points) to 25 s (bands at 200 k-points) on 4 vCPUs (Intel Xeon), summing to 43 s.", "Together these used 12 vCPU-minutes."]}}